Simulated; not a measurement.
{"formula": "CdAl4P4Se", "space_group": "R3m", "property": "elastic stiffness", "method": {"name": "r²SCAN, from the stresses under strains of about 1% with the atoms relaxed, at 0 K", "program": "dft", "known_error": "In our tests of r²SCAN on semiconductors and insulators without moments, the bulk modulus was typically 6% from the measured one (167 crystals), and the shear modulus 4%, mostly too high (57)."}, "notes": ["The constants are the independent ones, in Voigt's notation, with x along a and y in the plane of a and b.", "The first three moduli are a polycrystal's, as Hill's means of Reuss's and Voigt's bounds, and they give the sound speeds and the Debye temperature. The hydrostatic bulk modulus is a single crystal's, in the limit of zero pressure. The minimum conductivity is Cahill's estimate of what vibrations alone would carry in the same solid fully disordered, at high temperature, and isn't the crystal's.", "An elastically stable crystal can still have unstable vibrations.", "The remaining notes are on the crystal's structure and ground state.", "The gap in r²SCAN is typically 20 to 30% too narrow, by our tests."], "structure": {"cell": {"a": 3.923, "c": 49.153}, "sites": [["Cd", "3a", 0, 0, 0], ["Al", "3a", 0, 0, 0.1938], ["Al", "3a", 0, 0, 0.3992], ["Al", "3a", 0, 0, 0.5909], ["Al", "3a", 0, 0, 0.7965], ["P", "3a", 0, 0, 0.0507], ["P", "3a", 0, 0, 0.2423], ["P", "3a", 0, 0, 0.4477], ["P", "3a", 0, 0, 0.845], ["Se", "3a", 0, 0, 0.6396]], "relaxed_in": "r²SCAN", "starting_structure": "a calculated one, made by putting other elements into a structure from the Materials Project or the Crystallography Open Database and relaxing it with the learned potential PET-OMat"}, "values": {"bulk_modulus_GPa": 81.6, "shear_modulus_GPa": 41.3, "young_modulus_GPa": 106, "poisson_ratio": 0.28, "elastically_stable": true, "elastic_constants_GPa": {"C11": 144, "C12": 51.3, "C13": 44.6, "C33": 166, "C44": 33.9, "C14": -11.7}, "density_g_per_cm3": 3.22, "hydrostatic_bulk_modulus_GPa": 81.5, "bulk_modulus_bounds_GPa": [81.5, 81.7], "shear_modulus_bounds_GPa": [38.8, 43.7], "universal_anisotropy_index": 0.64, "bulk_over_shear_modulus": 1.98, "young_moduli_along_x_y_z_GPa": [113, 113, 145], "linear_compressibilities_along_x_y_z_per_TPa": [4.26, 4.26, 3.74], "longitudinal_sound_speed_km_per_s": 6.51, "transverse_sound_speed_km_per_s": 3.58, "mean_sound_speed_km_per_s": 3.99, "debye_temperature_K": 425, "minimum_lattice_thermal_conductivity_W_per_m_K": 0.97}, "ground_state": {"method": "r²SCAN", "program": "dft", "energy_above_hull_meV_per_atom": 32, "magnetic_order": "none"}, "run_times": {"this_property": ["r²SCAN relaxation in a fixed cell for the elastic constants, 4 runs (10 atoms, 121 k-points): from 13 s (4 steps) to 20 s (5 steps) on 16 vCPUs (AMD EPYC), summing to 59 s.", "r²SCAN relaxation in a fixed cell for the elastic constants (10 atoms, 121 k-points, 2 steps): 14 s on 4 vCPUs (AMD EPYC).", "Together these used 17 vCPU-minutes."]}}